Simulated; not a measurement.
{"material": "amorphous Zr₅₄La₄₆ oxynitride with 11% N", "nominal_atomic_percent": {"La": 17.18, "N": 6.89, "O": 55.76, "Zr": 20.17}, "how_its_cells_were_made": "The learned potential PET-MAD-S 1.6 cooled 6 melts of about 100 atoms (starting temperature 4100 to 4300 K) at 89 to 95 K/ps, with its pressure corrected to DFT's, to 45% of their starting temperature, and then to 300 K in a few ps. VASP, in r²SCAN+rVV10 without spin, then relaxed each glass's atoms and volume at 0 K. Springs kept the hot anions from pairing. So fast a quench leaves more disorder than a real glass has, and the composition may really crystallise or unmix.", "cell": "Number 2 of 6. One cell's values scatter about the glass's.", "atoms_in_the_cell": {"La": 17, "N": 7, "O": 55, "Zr": 20}, "structure": {"method": "A learned potential's quench, last relaxed in r²SCAN+rVV10 by our DFT code.", "cubic_cell_side_angstrom": 11.486, "positions_angstrom": {"La": [[9.16, 0.75, 2.06], [6.26, 9.93, 7.73], [3.86, 8.27, 2.27], [5.73, 5.9, 6.36], [0.26, 4.09, 0.9], [6.26, 10.84, 3.89], [6.79, 9.6, 0.34], [3.36, 11.31, 5.89], [2.08, 4.77, 8.03], [2.82, 1.38, 2.26], [5.23, 2.24, 7.89], [0.22, 3.44, 5.07], [10.06, 6.84, 6.63], [8.32, 3.44, 6.48], [3.29, 10.66, 10.49], [0.91, 9.18, 8.07], [9.37, 6.51, 0.24]], "N": [[9.52, 7.23, 4.07], [0.17, 7.19, 0.98], [2.42, 8.76, 0.59], [7.47, 0.84, 7.47], [2.56, 5.39, 0.91], [5.27, 7.48, 0.43], [11.4, 9.12, 3.01]], "O": [[2.1, 6.81, 3.43], [1.72, 2.5, 6.85], [7.9, 5.67, 5.62], [5.2, 10.1, 2.02], [0.56, 5.4, 10.04], [5.3, 9.5, 9.96], [7.77, 6.56, 1.97], [10.52, 10.85, 0.29], [4.45, 0.04, 8.0], [10.26, 5.28, 2.36], [5.37, 3.9, 0.33], [2.09, 2.65, 0.21], [2.84, 8.35, 9.43], [0.33, 5.94, 4.98], [7.88, 10.43, 9.51], [0.23, 2.55, 9.53], [8.07, 9.98, 5.51], [6.94, 4.27, 2.97], [10.21, 11.33, 4.27], [3.58, 3.3, 9.13], [5.68, 7.47, 8.08], [7.77, 1.42, 4.68], [3.38, 5.83, 9.92], [10.05, 8.63, 8.31], [9.53, 3.78, 4.53], [4.23, 3.29, 2.81], [4.78, 6.13, 2.94], [3.31, 5.69, 6.09], [9.48, 4.27, 10.97], [2.17, 9.07, 5.43], [8.21, 10.09, 2.54], [8.98, 5.5, 8.57], [8.98, 2.89, 8.76], [7.11, 5.79, 10.92], [6.4, 4.46, 8.05], [8.81, 8.63, 11.3], [4.67, 1.06, 4.31], [1.08, 6.99, 7.32], [0.22, 8.86, 10.37], [1.86, 0.2, 3.96], [10.36, 1.66, 6.53], [0.95, 11.16, 6.66], [5.89, 3.41, 5.74], [10.26, 0.29, 9.31], [1.49, 3.61, 3.06], [10.87, 1.95, 1.01], [11.17, 4.48, 7.25], [10.81, 9.02, 5.74], [7.78, 0.72, 0.02], [6.71, 1.51, 2.3], [1.6, 11.38, 0.68], [4.5, 0.94, 0.23], [1.43, 0.09, 9.33], [5.1, 9.85, 5.62], [6.66, 2.42, 9.89]], "Zr": [[6.07, 5.79, 1.3], [0.47, 1.29, 7.83], [0.48, 9.38, 0.97], [1.75, 7.06, 11.04], [8.58, 5.39, 3.6], [1.97, 7.05, 5.52], [6.14, 1.91, 0.41], [8.26, 1.01, 9.36], [3.48, 3.98, 11.04], [8.84, 0.35, 5.91], [9.77, 9.71, 9.94], [5.9, 2.72, 3.84], [9.38, 9.21, 4.01], [11.4, 6.95, 3.06], [0.26, 0.89, 10.99], [7.59, 4.39, 9.65], [0.53, 10.32, 4.67], [10.55, 4.24, 9.18], [4.71, 7.52, 9.86], [3.04, 5.0, 2.8]]}}, "density": {"method": "The volume that VASP's r²SCAN+rVV10 gave after the learned potential's quench.", "known_error": "It was 4% from the measured density (root mean square) in 45 oxide glasses and dense films.", "g_per_cm3": 5.66}, "thermal_conductivity": {"method": "Calculated by the harmonic theory of Allen and Feldman, in r²SCAN+rVV10 without spin, by our plane-wave PAW DFT code. That relaxed the cell's atoms again at its volume, to 0.003 eV/Å, and found its force constants by perturbation theory, at 500 eV and Γ. They were interpolated to 4×4×4 wavevectors, with the long-ranged forces of the Born charges. A mode's diffusivity sums its couplings to the others by the heat flux, and we gave that sum's delta function a Gaussian's standard deviation of 0.98 meV, which is four spacings of the lower half of the modes. The modes have Bose–Einstein statistics, and the structure is frozen at every temperature. Anharmonicity, the long free paths of sound waves, any electrons' heat and a film's interfaces are left out.", "known_error": "It usually reads low, and it failed its check on films. For about 55 bulk oxide glasses at room temperature, it gave a median 0.8 of the measured value, and 0.65 to 1.1 for eight in ten. About a quarter of those were measured as diffusivities, which we multiplied by our own heat capacities. For 19 oxide and nitride films the median was 0.8 too, but that range was 0.5 to 1.6, and it predicted the changes between one laboratory's films no better than assuming none. In–Zn and In–Ga–Zn oxides read 0.45 to 0.75, and no oxide of Hf or Zr could be checked. Other temperatures are nearly unchecked, and the cold values can be much lower still, as Si₃N₄'s was at 100 K.", "at_300_k_w_per_m_k": 0.73, "along_x_y_and_z_at_300_k_w_per_m_k": [0.715, 0.734, 0.74], "by_temperature_w_per_m_k": {"100 K": 0.387, "150 K": 0.525, "200 K": 0.621, "250 K": 0.685, "300 K": 0.73, "400 K": 0.782, "500 K": 0.81, "600 K": 0.827}}, "dielectric_response": {"method": "Perturbation theory in r²SCAN+rVV10 by our DFT code, on a shifted 2×2×2 mesh, with the ions' part from the harmonic modes at Γ. One soft mode can dominate that part in a cell.", "known_error": "These weren't themselves checked against measurements. In 356 oxide cells both constants were a median 2% above those of a method in VASP, whose static constant erred by about 25% against measured oxides. That one was 1.6 to 1.8 times too high for five of nine films with much La or Zr, and only 0.4 to 0.6 of the four highest measured constants, those of Nb₂O₅, SrTa₂O₆, LaLuO₃ and a bismuth borate.", "electronic_dielectric_constant": 4.6, "static_dielectric_constant": 24.7, "mean_born_charges_e": {"La": 4.16, "N": -3.17, "O": -2.63, "Zr": 4.81}}, "run_times": ["r²SCAN+rVV10 relaxation, perturbation theory with a field and Allen–Feldman sums in our DFT code (99 atoms): 604 s on 16 vCPUs (AMD EPYC)."]}